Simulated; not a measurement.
{"formula": "GeSb4Te4", "space_group": "P-3m1", "property": "surface energy and work function", "of": {"face": "(0 0 0 1)", "terminations": ["Sb, with Sb at 1.54 Å beneath it as cut", "Te, with Sb at 1.70 Å beneath it as cut"]}, "method": {"name": "r²SCAN+rVV10 on a slab", "program": "dft", "known_error": "In our r²SCAN tests, work functions were 0.2 eV too low on average and up to 0.7 (37 faces of 16 crystals), and five elements' mean surface energies within 21% of measurement; compounds' are untested."}, "notes": ["The surface stress is rough: in our test on one face of a metal, it went from 0.8 to 1.9 N/m with the mesh and the thickness.", "Layers, chains or molecules can stay where the learned potential left them, with forces under the limit, so the outer atoms' moves are unsure.", "The cut breaks only long contacts, 18.9 Sb–Te (3.61 Å) per nm², for the two new faces together.", "The slab's two sides differ, so its energy and stress are their means, and any pair of numbers is in the order of the terminations.", "The slab is bare and stoichiometric. A learned potential (PET-OMat) chose its cut and starting positions, from which r²SCAN+rVV10 relaxed it, with its middle held. A reconstruction may have been missed, and no other thickness was tried.", "The values leave out spin–orbit coupling."], "caution": "Some of these results are doubtful; see the notes after them.", "values": {"mean_surface_energy_J_per_m2": 0.2, "work_function_eV": null, "mean_tensile_surface_stress_averaged_over_directions_N_per_m": 0.7, "outer_atoms_move_out_from_slab_middle_A": [{"Sb": 0.01}, {"Te": 0.0}]}, "structure": {"cell": {"a": 4.278, "c": 17.508}, "sites": [["Ge", "1a", 0, 0, 0], ["Sb", "2d", "1/3", "2/3", 0.2088], ["Sb", "2d", "1/3", "2/3", 0.5439], ["Te", "2c", 0, 0, 0.306], ["Te", "2d", "1/3", "2/3", 0.9049]], "relaxed_in": "r²SCAN+rVV10", "starting_structure": "a calculated one from the Materials Project", "slab": {"atoms": 9, "thickness_A": 17.5, "surface_cell": {"a": 4.28, "b": 4.28, "gamma": 120.0}}}, "ground_state": {"method": "r²SCAN+rVV10", "program": "dft", "energy_above_hull_meV_per_atom": 23, "magnetic_order": "none"}, "notes_on_the_results": {"notes": ["The crystal has next to no gap, but the slab has one of 0.36 eV, and its Fermi level is taken at the middle of that. So its levels are unreliable, and aren't given as values.", "The remaining notes are on the crystal's structure and ground state.", "The ground state's bands, in r²SCAN+rVV10, touch or overlap only slightly, and that functional can close a real gap."]}, "run_times": {"this_property": ["The learned potential PET-OMat, first guess at the structure, which DFT may not use (9 atoms): 15 s on 4 vCPUs (AMD EPYC).", "The learned potential PET-OMat, screening and relaxations of candidate slabs, 3 runs (at most 112 atoms): from 51 s (1 face) to 3.7 min (14 faces) on 16 vCPUs, summing to 6.7 min.", "r²SCAN+rVV10 relaxation in a fixed cell (9 atoms, 81 k-points, cell with vacuum, 6 steps): 48 s on 4 vCPUs (Intel Xeon Platinum 8488C).", "r²SCAN+rVV10 relaxation in a fixed cell, 2 runs (cell with vacuum): 69 s (27 atoms, 18 k-points, 8 steps) and 2.4 min (54 atoms, 15 k-points, 7 steps) on 16 vCPUs.", "r²SCAN+rVV10 single point, 2 runs (9 atoms): 18 s (169 k-points, cell with vacuum) and 31 s (676 k-points) on 4 vCPUs (Intel Xeon 6975P-C).", "r²SCAN+rVV10 single point, 4 runs: from 60 s (9 atoms, 702 k-points) to 86 s (54 atoms, 28 k-points, cell with vacuum) on 16 vCPUs, summing to 4.7 min.", "r²SCAN+rVV10 single point with band energies (9 atoms, 169 k-points, bands at 16 k-points, cell with vacuum): 16 s on 4 vCPUs (Intel Xeon 6975P-C).", "Together these used 4.1 vCPU-hours.", "These runs were for 3 cuts of its faces together."]}}